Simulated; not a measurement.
{"step": "Al(CH3CH(CH2)CH3)3* + CoCl2* → Al(CH3CH(CH2)CH3)3Cl* + CoCl*", "abbreviations": {"CH3CH(CH2)CH3": "isobutyl, C4H9"}, "face": "CoAl(110)", "about": "Part of a network of reactions for the thermal atomic layer deposition of CoAl on itself. The slab was cut from the crystal at rev-vdW-DF2's lattice (a = 2.839 Å), and is 6.2 Å thick, with its lowest 50% of atoms held and Al and Co outermost. It's the face that NiAl and RhAl have lowest in rev-vdW-DF2, and its surface energy is 5% above that of CoAl's own lowest, (210), at the middle of the film's range of chemical potentials. In rev-vdW-DF2's tests of this slab with Cl, CO and an adatom, a finer k-mesh than the energies' moved an energy of adsorption by up to 0.02 eV (0.8%), a wider cell (where the site was the same) by 0.006 eV (0.3%), and more held layers by 0.04 eV (1.9%), where the percentages are of those energies' mean size. The clean slab has no moment in rev-vdW-DF2, but r²SCAN+rVV10 has a magnetic state that is 41 meV an atom lower, which isn't used.", "method": "Plane-wave PAW DFT in our DFT code. rev-vdW-DF2 made the structures and vibrations, from starts that learned potentials proposed, and r²SCAN+rVV10, optB88-vdW and RPBE are single points on those structures. optB88-vdW is close kin to rev-vdW-DF2, so their agreement shows little, and RPBE has no dispersion, so it binds large fragments too weakly. A star marks what is adsorbed. Each fragment is alone in its cell on a clean face, where a film that grows is crowded and rough. Energies are electronic, with no zero-point energy unless they say so. The slab is Al56Co56, with its lowest 56 atoms held, in a cell of 1.60 nm² by 25 Å, with a dipole correction. Its k-mesh is 2×2 shifted for structures and 2×2 shifted for energies, which are extrapolated from a Gaussian smearing of 0.2 eV. Each energy had a search for lower electronic states. rev-vdW-DF2's also tested for a magnet, and the other methods have spin only where it found one. Wavenumbers are with the slab held still, so by the reduced mass the stretch of a bond to one of its atoms is too low, by up to about half where that atom is much the lighter. Reactants and products are each at their lowest found, and apart, from runs that aren't among those timed here. For a metal complex that any cycle doses, a whole silane, H2, O2, O3 and N2O, that is only among the forms in which it lands from the gas. Atoms count as bonded within 1.22 times the sum of their covalent radii plus 0.1 Å, and hollows of different stacking aren't told apart.", "search": "The learned potential PET-MAD began 18 scans and 40 guesses with the bonds half made, and refined the lowest, which it also tried at 24 other places. Another learned potential climbed from 32 copies of the lowest tops. DFT tried 2 of the lowest paths, and a lower one may exist. Moves between sites and conformers are taken to be faster than the step. One calculator jumped between all these structures, which is the likely cause of any warning on its trajectory's energy.", "known_errors": ["Against 15 barriers of small molecules on Ru, Rh, Ir and NiAl, derived from measurements (three are those of functionals that match molecular beams, one of them RPBE), the mean absolute error was 0.41 eV (46% of the mean size) in rev-vdW-DF2, 0.50 (55%) in r²SCAN+rVV10, 0.35 (39%) in optB88-vdW and 0.16 (18%) in RPBE. On average rev-vdW-DF2 put the 7 from the gas 0.56 eV (77%) too low, the 5 splittings on the surface 0.29 eV (31%) too low and the 3 recombinations 0.28 eV (22%) too high. In rev-vdW-DF2, 29 differences between them of over 0.2 eV (0.87 on average) were 58% off, and 86% had the right sign. So rev-vdW-DF2 missed our pass mark (0.2 eV and 25%, with differences under 50% off and 85% right in sign). RPBE met it. Trends between faces are barely tested. No measured case had a halogen, a precursor or a large ligand, or was on Mo or a silicide.", "In all 26 whole reactions that were checked against tabulated enthalpies (of metal halides, carbonyls and RuO₄), all four methods put the way from the gaseous precursor to the film too far uphill, by a mean 1.6 to 1.9 eV a molecule (47% to 57% of the mean size). Their spread doesn't show this error, and how it's shared among the steps is unknown.", "A random 162 steps were searched again on PET-MAD alone, about three times as hard and from another seed. In rev-vdW-DF2 its top was over 0.1 eV lower (about 14% of a typical barrier) in 24, and that much higher in 11. Only 10 of the lower ones were converged saddles that lead to the products, and those were at most 0.5 eV lower.", "As a test of the program alone, VASP made r²SCAN+rVV10 single points on the same structures for 1099 steps of smaller fragments without spin. Its barriers differed from our DFT code's by a mean 0.004 eV (0.6% of their mean size), and by at most 0.03."], "outcome": "On the lowest proposed path DFT couldn't converge this step's saddle, so the barrier is only an estimate, which may be too high or too low. The top is no stationary point: DFT relaxed it with its reacting coordinates held where PET-MAD's path was highest, and with springs on any other bond within the adsorbate that was about to part. ", "reaction_energy_eV": {"rev-vdW-DF2": 0.02, "optB88-vdW": -0.19, "RPBE": -0.49, "signs": "differ"}, "in_rev-vdW-DF2": {"apart": {"Al(CH3CH(CH2)CH3)3*": "Al to 1 Al and 2 Co; C to 1 Co; H to 1 Co", "CoCl2*": "Co to 2 Al and 2 Co; Cl to 1 Co (×2)", "Al(CH3CH(CH2)CH3)3Cl*": "H to 1 Co; Cl to 1 Co", "CoCl*": "Co to 2 Al and 2 Co"}, "at_the_top": {"bonds_to_the_slab_Å": {"Al1–Co(s)": [2.57, 2.6], "Al1–Al(s)": [2.81, 3.11], "C15–Co(s)": [2.1], "H19–Co(s)": [1.71], "Co41–Co(s)": [2.18, 2.42], "Co41–Al(s)": [2.58, 2.65], "Cl42–Co(s)": [2.28], "Cl42–Al(s)": [2.43]}, "own_bonds_Å": {"Al1–C2": 2.08, "C2–C5": 1.53, "C5–H6": 1.16, "C5–C7": 1.52, "C5–C11": 1.53, "Al1–C15": 2.41, "Al1–H16": 1.99, "C15–C18": 1.55, "C18–H19": 1.16, "C18–C20": 1.53, "C18–C24": 1.53, "Al1–C28": 2.02, "C28–C31": 1.54, "C31–C33": 1.53, "C31–C37": 1.53, "Co41–Cl43": 2.11}, "bader_charge_e": -1.04, "bader_charges_e": {"Al1": 1.9, "C2": -0.64, "C5": 0.06, "C7": 0.01, "C11": 0.02, "C15": -0.34, "C18": 0.05, "C20": 0.02, "C24": 0.01, "C28": -0.64, "C31": 0.09, "C33": 0.01, "C37": 0.01, "Co41": 0.08, "Cl42": -0.65, "Cl43": -0.55}, "work_function_eV": {"clean": 5.01, "with_it": 4.71}, "d_band_centre_of_the_bonded_atoms_when_clean_eV": -0.72, "moment_of_the_cell_μB": 3.6, "largest_move_of_a_slab_atom_Å": 0.3, "structure_Å": "Al1 0.00 0.00 2.10; C2 -1.16 1.52 2.90; H3 -2.22 1.35 2.61; H4 -1.10 1.24 3.97; C5 -0.88 3.02 2.83; H6 -0.92 3.34 1.72; C7 0.51 3.39 3.33; H8 0.60 3.15 4.40; H9 0.72 4.47 3.20; H10 1.30 2.83 2.81; C11 -1.96 3.86 3.51; H12 -2.96 3.62 3.10; H13 -1.78 4.94 3.37; H14 -1.98 3.65 4.59; C15 -1.70 -1.72 2.05; H16 -1.64 -0.89 2.80; H17 -0.93 -2.44 2.37; C18 -3.07 -2.34 2.43; H19 -3.71 -2.74 1.55; C20 -2.90 -3.58 3.30; H21 -2.25 -4.33 2.82; H22 -3.87 -4.06 3.50; H23 -2.44 -3.31 4.26; C24 -3.99 -1.33 3.11; H25 -4.11 -0.40 2.53; H26 -3.57 -1.06 4.09; H27 -5.00 -1.75 3.27; C28 0.97 -0.72 3.73; H29 0.11 -0.72 4.43; H30 1.56 0.17 4.02; C31 1.81 -1.98 4.03; H32 1.99 -1.96 5.13; C33 1.08 -3.29 3.74; H34 1.66 -4.15 4.10; H35 0.09 -3.32 4.22; H36 0.94 -3.44 2.65; C37 3.19 -2.00 3.38; H38 3.77 -2.87 3.72; H39 3.77 -1.09 3.60; H40 3.11 -2.08 2.27; Co41 4.88 3.19 1.63; Cl42 3.09 1.10 1.86; Cl43 5.54 3.87 3.51; Al(s) -1.15 1.37 -0.07; Al(s) 1.20 -1.91 -0.04; Co(s) 1.18 0.58 -0.11; Co(s) -1.19 -1.14 0.09; Co(s) -3.41 -2.71 -0.13; Al(s) 5.89 1.36 0.00; Al(s) 3.50 4.70 0.06; Co(s) 3.47 2.22 -0.08; Co(s) 5.88 3.86 -0.19; Al(s) 3.58 -0.34 -0.04"}}, "notes": ["Whatever has over nine atoms other than H is in a wider cell than the rest. Each energy is taken against its own cell's clean slab.", "In rev-vdW-DF2, r²SCAN+rVV10, optB88-vdW the top lies below the reactants or the products, so the barrier is only the rise to the higher of those."], "doubts": ["Some of these results are doubtful; see the notes after them."], "notes_on_the_results": {"doubts": ["CoCl2* has a moment, but r²SCAN+rVV10 would make the whole slab a magnet. So that method ran without spin, and its energy includes rev-vdW-DF2's change with spin, of -0.02 eV.", "CoCl* has a moment, but r²SCAN+rVV10 would make the whole slab a magnet. So that method ran without spin, and its energy includes rev-vdW-DF2's change with spin, of -0.49 eV.", "CoCl* had the program's warning on its electronic state: lower energy magnetic state.", "The top has a moment, but r²SCAN+rVV10 would make the whole slab a magnet. So that method ran without spin, and its energy includes rev-vdW-DF2's change with spin, of -0.52 eV.", "The top has a moment in RPBE that differs from rev-vdW-DF2's by over 2 μB, so that energy may include the slab's own magnetism.", "The top had the program's warning on its electronic state: unconfirmed state."]}, "run_times": ["a search for a fragment's poses with the learned potential PET-MAD (152 atoms): 3,046 s on 16 vCPUs (AMD EPYC).", "a search for a step's saddles with the learned potential PET-MAD (155 atoms): 1,997 s on 16 vCPUs (AMD EPYC).", "rev-vdW-DF2 search for a saddle and its ends in our DFT code, with the learned potential PET-MAD choosing the steps (155 atoms): 8,154 s on 16 vCPUs (Intel Xeon).", "rev-vdW-DF2 relaxation of a slab in our DFT code (112 atoms): 90 s on 16 vCPUs (AMD EPYC).", "rev-vdW-DF2 single point on a slab in our DFT code, with a search for lower electronic states, 4 runs (112 to 155 atoms): 39 to 1,257 s each on 16 vCPUs (AMD EPYC, Intel Xeon).", "r²SCAN+rVV10 single point on a slab in our DFT code, with a search for lower electronic states, 2 runs (112 to 155 atoms): 217 to 229 s each on 16 vCPUs (AMD EPYC).", "optB88-vdW single point on a slab in our DFT code, with a search for lower electronic states, 2 runs (112 to 155 atoms): 59 to 2,006 s each on 16 vCPUs (AMD EPYC).", "RPBE single point on a slab in our DFT code, with a search for lower electronic states, 2 runs (112 to 155 atoms): 37 to 1,087 s each on 16 vCPUs (AMD EPYC).", "searches for saddles and their ends with a learned potential, and not DFT (155 atoms): 31 s on one shared H100.", "rev-vdW-DF2 force constants of an adsorbate by finite differences in our DFT code, 8 runs (155 atoms): 1,608 to 3,281 s each on 16 vCPUs (AMD EPYC, Intel Xeon)."]}